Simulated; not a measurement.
{"formula": "Ti2TaRh5", "space_group": "Pbam", "property": "electric field gradients and quadrupole couplings", "method": {"name": "r²SCAN", "program": "dft", "known_error": "In our tests on 74 crystals, 83 quadrupole couplings of various elements lay typically 10% from the measured ones, and within 25% four times in five, though small ones can be far off."}, "notes": ["The gradients are for atoms at rest. Vzz is the tensor's principal value of largest size. A coupling is the size of eQVzz/h, for the isotope's tabulated quadrupole moment Q (Stone, IAEA, INDC(NDS)-0833, 2021). A site's number counts its element's sites in the structure's order.", "Spin–orbit coupling is left out, which can move the gradients at and beside Ta. In our tests it moved some heavy elements' by next to nothing, and Bi's in Bi₂Se₃ by over half."], "caution": "Some of these results are doubtful; see the notes after them.", "values": {"sites": {"Ti": {"Vzz_1e21_V_per_m2": -1.1, "asymmetry": 0.66, "Vzz_axis": "at 34° to its shortest bond (to Rh)", "isotope": "49Ti", "quadrupole_coupling_size_MHz": 6.55, "highest_NQR_line_MHz": 1.34}, "Ta": {"Vzz_1e21_V_per_m2": 11.9, "asymmetry": 0.21, "isotope": "181Ta", "quadrupole_coupling_size_MHz": 909, "highest_NQR_line_MHz": 194}, "Rh1": {"Vzz_1e21_V_per_m2": -5.57, "asymmetry": 0.71}, "Rh2": {"Vzz_1e21_V_per_m2": -1.72, "asymmetry": 0.89}, "Rh3": {"Vzz_1e21_V_per_m2": -6.62, "asymmetry": 0.05}}}, "structure": {"cell": {"a": 5.408, "b": 10.557, "c": 4.144}, "sites": [["Ti", "4g", 0.1622, 0.3539, 0], ["Ta", "2b", 0, 0, 0.5], ["Rh", "2d", 0, 0.5, 0.5], ["Rh", "4g", 0.1909, 0.1077, 0], ["Rh", "4h", 0.1015, 0.7632, 0.5]], "relaxed_in": "r²SCAN", "starting_structure": "a calculated one from the Alexandria database"}, "ground_state": {"method": "r²SCAN", "program": "dft", "energy_above_hull_meV_per_atom": 17, "magnetic_order": "none"}, "notes_on_the_results": {"notes": ["At Ta, Rh1, Rh2 and Rh3, a coarser mesh of k-points may change the gradient by up to a quarter, or by 0.04 × 10²¹ V/m² where it is small.", "Where the asymmetry is near 1, Vzz's sign and axis say little."]}, "run_times": {"this_property": ["r²SCAN single point with electric field gradients, 2 runs (16 atoms): 15 s (378 k-points) and 32 s (792 k-points) on 16 vCPUs (AMD EPYC)."]}}